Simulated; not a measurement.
{"formula": "SrTiSiO5", "space_group": "C2/c", "property": "point defect", "of": {"defect": "Nb on Ti's site"}, "method": {"name": "DD-RSH-CAM supercell at one k-point, with the atoms held where r²SCAN left them after a search in PBEsol, and corrected for its size", "program": "VASP 6.6.1, with our DFT code for the band gap and the permittivities, and pydefect 0.10.1 for the correction", "known_error": "Seventeen donors' levels were 0.19 eV from measured ones on average, but the six deeper than 0.1 eV were 0.4 off and the worst 1.7."}, "notes": ["Only the nearest neighbours are listed, so longer bonds may be left out.", "The remaining notes are on the crystal's structure and ground state.", "In a wide-gap oxide of Ti, V, Nb, Ta, Mo or W, the gap in r²SCAN is typically 0 to 15% below the measured edge of absorption, by our tests."], "caution": "Some of these results are doubtful; see the notes after them.", "structure": {"cell": {"a": 6.701, "b": 8.917, "c": 7.115, "beta": 113.64}, "sites": [["Sr", "4e", 0, 0.3314, 0.25], ["Ti", "4a", 0, 0, 0], ["Si", "4e", 0, 0.6858, 0.25], ["O", "4e", 0, 0.0611, 0.25], ["O", "8f", 0.0929, 0.2091, 0.6133], ["O", "8f", 0.1892, 0.4262, 0.9047]], "relaxed_in": "r²SCAN", "starting_structure": "a calculated one from the Alexandria database"}, "values": {"host_band_gap_eV": 6.15, "stable_charges": [1, 0], "further_charges_may_be_stable": true, "transition_levels": [{"charges": "+1/0", "above_valence_band_eV": 4.43, "below_conduction_band_eV": 1.72}]}, "ground_state": {"method": "r²SCAN", "program": "our DFT code", "energy_above_hull_meV_per_atom": 4, "magnetic_order": "none"}, "notes_on_the_results": {"notes": ["Charges from +1 to −1 were calculated, in a supercell of 80 atoms whose images lie 10.0 Å apart. There, at one mean-value k-point, away from Γ, VASP relaxed ten defect structures with PBEsol, and then, with r²SCAN, the best at each charge that the defect held. A relaxation stops, often at its first step in the second functional, once it is predicted to gain under 4 meV more in the first or 8 meV in the second, and that gain is counted. One that runs out of steps may have up to 50 meV left. The size correction (after Kumagai and Oba) uses a static permittivity of 15 to over 200 by axis.", "VASP then ran DD-RSH-CAM on three of the defect's structures and on the perfect cell, with the atoms held. Those are the states that were stable in r²SCAN or might become so, with any other spin that lay lowest in PBEsol but that neither of the two could hold, and the hybrid hasn't tested any other charge. The valence-band top is the perfect cell's highest level, moved by r²SCAN's step from its k-point to the true top, and the gap of 6.1 eV is DD-RSH-CAM's by our DFT code. DD-RSH-CAM's share of exact exchange falls from 100% at short range to 24% at long range, which is the inverse of the crystal's electronic permittivity, and is half way between at 0.3 Å. Where a band edge is made of d levels whose shell isn't full, DD-RSH-CAM's gap can be far too wide: by 1 to 3 eV in the monoxides from MnO to NiO (Liu et al., 2020, J. Phys.: Condens. Matter 32, 015502). In our tests it is 0.7 eV too wide in TiO₂, whose shell is empty, and in LiCoO₂, whose cobalt has no moment, it is 6.5 eV where HSE06 gives 4.2.", "As the Fermi level rises through the gap, the defect's charge goes from +1 to 0. (+1/0) lies 4.43 eV above the valence-band top and 1.72 eV below the conduction-band bottom. No negative state was found to be stable in the gap (but no starting structure put a second electron into the first one's distortion).", "Counting from the valence-band top, the study from r²SCAN's energies, in HSE06's gap of 4.5 eV, has (+1/0) at 3.59 eV. That puts (+1/0) 0.93 eV below HSE06's conduction-band bottom. That study's energy at a charge of 0 isn't plain r²SCAN's, whose self-interaction tends to spread a carrier. The trapped electron's energy is taken from its orbital, as calculated in the same structure without that carrier.", "At a charge of +1, it has 6 O at 1.90 to 2.05 Å, where Ti had 6 O at 1.86 to 2.03 Å. At a charge of 0, with one unpaired electron and 88% of the atoms' spin on one Nb, it has 6 O at 1.92 to 2.14 Å, where Ti had 6 O at 1.86 to 2.03 Å.", "With self-interaction taken out, the study in r²SCAN traps an electron 0.93 eV from the conduction-band bottom, at a charge of 0. Methods can differ by half an eV or more on such a carrier, even on one structure.", "Where Nb has a partly filled d or f shell, its levels are less sure, since its structures and spins come from semilocal functionals, and a hybrid too can misplace such a shell. At a charge of −1 the extra electrons spread widely from each of the search's usual starting structures that settled in PBEsol, whose conduction band lies too low. A DX centre isn't ruled out."]}, "run_times": {"this_property": ["Our DFT code, r²SCAN DFPT permittivity and Born charges with their ground state (16 atoms, 48 k-points, further k-points of its own for the field's response): 12 s on 16 vCPUs (AMD EPYC).", "Our DFT code, RPA@r²SCAN dielectric matrix at one q-point with its ground state (16 atoms, 3 k-points, 812 empty bands, 150 eV screening cutoff): 13 s on 16 vCPUs (AMD EPYC).", "Our DFT code, DD-RSH-CAM single point (16 atoms, 30 k-points): 26 s on 16 vCPUs (AMD EPYC).", "Our DFT code, DD-RSH-CAM's screened stand-in single point with band energies (16 atoms, 30 k-points, bands at 5 k-points): 56 s on 16 vCPUs (AMD EPYC).", "Our DFT code, r²SCAN single point (16 atoms, 48 k-points): 9 s on 4 vCPUs (AMD EPYC).", "Our DFT code, HSE06 single point with band energies (16 atoms, 30 k-points, bands at 5 k-points): 71 s on 16 vCPUs (AMD EPYC).", "Our DFT code, r²SCAN single point with band energies (16 atoms, 120 k-points, bands at 4 k-points): 14 s on 4 vCPUs (AMD EPYC).", "Our DFT code, r²SCAN DFPT Γ-point phonons, permittivity and Born charges with their ground state (16 atoms, 48 k-points, further k-points of its own for the field's response): 31 s on 16 vCPUs (AMD EPYC).", "Our DFT code, r²SCAN DFPT Γ-point phonons with their ground state (16 atoms, 192 k-points): 63 s on 16 vCPUs (AMD EPYC).", "pydefect, finite-size charge corrections, 17 runs: 2 to 4 s each on 4 vCPUs (Intel Xeon), summing to 48 s.", "Its runs, timed or not, include those on the perfect crystal, and the semilocal search for the defect's structures."]}}